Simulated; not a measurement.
{"formula": "BaPt3Ge2", "space_group": "C2/m", "property": "electric field gradients and quadrupole couplings", "method": {"name": "r²SCAN", "program": "dft", "known_error": "These runs use's own PAW data, which differ from the ground state's."}, "notes": ["The gradients are for atoms at rest. Vzz is the tensor's principal value of largest size. A coupling is the size of eQVzz/h, for the isotope's tabulated quadrupole moment Q (Stone, IAEA, INDC(NDS)-0833, 2021). A site's number counts its element's sites in the structure's order.", "Spin–orbit coupling is left out, which can move the gradients at and beside Pt. In our tests it moved some heavy elements' by next to nothing, and Bi's in Bi₂Se₃ by over half."], "caution": "Some of these results are doubtful; see the notes after them.", "structure": {"cell": {"a": 16.974, "b": 4.162, "c": 10.345, "beta": 106.02}, "sites": [["Ba", "2a", 0, 0, 0], ["Ba", "4i", 0.1552, 0, 0.7025], ["Pt", "2d", 0, 0.5, 0.5], ["Pt", "4i", 0.048, 0, 0.3384], ["Pt", "4i", 0.2208, 0, 0.3963], ["Pt", "4i", 0.3291, 0, 0.0413], ["Pt", "4i", 0.3664, 0, 0.7905], ["Ge", "4i", 0.2009, 0, 0.1264], ["Ge", "4i", 0.36, 0, 0.5486], ["Ge", "4i", 0.474, 0, 0.2346]], "relaxed_in": "r²SCAN", "starting_structure": "a calculated one from the Alexandria database"}, "values": {"sites": {"Ba1": {"Vzz_1e21_V_per_m2": -10.6, "asymmetry": 0.39, "isotope": "137Ba", "quadrupole_coupling_size_MHz": 60.6, "highest_NQR_line_MHz": 31.0}, "Ba2": {"Vzz_1e21_V_per_m2": -4.32, "asymmetry": 0.04, "isotope": "137Ba", "quadrupole_coupling_size_MHz": 24.6, "highest_NQR_line_MHz": 12.3}, "Pt1": {"Vzz_1e21_V_per_m2": 4.04, "asymmetry": 0.59, "Vzz_axis": "along b"}, "Pt2": {"Vzz_1e21_V_per_m2": 8.76, "asymmetry": 0.84, "Vzz_axis": "along c"}, "Pt3": {"Vzz_1e21_V_per_m2": -9.86, "asymmetry": 0.51, "Vzz_axis": "at 14° to its shortest bond (to Ge)"}, "Pt4": {"Vzz_1e21_V_per_m2": -17.1, "asymmetry": 0.92, "Vzz_axis": "towards a neighbouring Pt"}, "Pt5": {"Vzz_1e21_V_per_m2": -14.7, "asymmetry": 0.35, "Vzz_axis": "towards a neighbouring Ge"}, "Ge1": {"Vzz_1e21_V_per_m2": 4.95, "asymmetry": 0.67, "isotope": "73Ge", "quadrupole_coupling_size_MHz": 23.5, "highest_NQR_line_MHz": 3.76}, "Ge2": {"Vzz_1e21_V_per_m2": 3.95, "asymmetry": 0.55, "isotope": "73Ge", "quadrupole_coupling_size_MHz": 18.7, "highest_NQR_line_MHz": 3.04}, "Ge3": {"Vzz_1e21_V_per_m2": 7.2, "asymmetry": 0.78, "isotope": "73Ge", "quadrupole_coupling_size_MHz": 34.1, "highest_NQR_line_MHz": 5.39}}}, "ground_state": {"method": "r²SCAN", "program": "dft", "energy_above_hull_meV_per_atom": 69, "magnetic_order": "none"}, "notes_on_the_results": {"notes": ["By Löwdin's projections in the DFT code, Pt3's d orbitals hold 9.03 electrons, and dxy + dx²−y² − (dxz + dyz)/2 − dz² is +0.10, with z along the axis of Vzz; Pt4's d orbitals hold 9.04 electrons, and dxy + dx²−y² − (dxz + dyz)/2 − dz² is +0.09, with z along the axis of Vzz; Pt5's d orbitals hold 8.99 electrons, and dxy + dx²−y² − (dxz + dyz)/2 − dz² is +0.09, with z along the axis of Vzz. These counts move charge from anions to cations, so they compare only between sites with like neighbours, and to about 0.03 electron. A positive imbalance makes Vzz more positive, but uneven p orbitals, which aren't counted, often outweigh it.", "The gradient at Pt1, Pt2, Pt3, Pt4 and Pt5 is what is left of large parts that cancel.", "At Ba1, Ba2, Ge1, Ge2 and Ge3, a coarser mesh of k-points may change the gradient by up to a quarter, or by 0.04 × 10²¹ V/m² where it is small.", "We haven't compared a gradient at Pt1, Pt2, Pt3, Pt4 and Pt5 with measurement, so the known error doesn't cover it.", "Where the asymmetry is near 1, Vzz's sign and axis say little."]}, "run_times": {"this_property": ["r²SCAN single point with electric field gradients (18 atoms, 648 k-points): 95 s on 16 vCPUs (Intel Xeon).", "r²SCAN single point with electric field gradients on a coarser k-mesh as a check (18 atoms, 288 k-points): 67 s on 4 vCPUs (Intel Xeon).", "r²SCAN single point (18 atoms, 288 k-points): 59 s on 16 vCPUs (Intel Xeon).", "Together these used 46 vCPU-minutes."]}}